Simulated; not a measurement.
{"formula": "Ni3V2S8", "space_group": "Pbam", "property": "spin–orbit splittings at the band edges", "method": {"name": "r²SCAN with spin–orbit coupling", "program": "dft", "known_error": "In our tests on 11 semiconductors with no atom heavier than tellurium, r²SCAN's split-off energies were typically 5% under the measured ones (in Carrier and Wei, arXiv:cond-mat/0403409), while its gaps are usually too narrow, and its spin splittings have had only one test against measurement (Sakano et al., arXiv:1205.3005)."}, "notes": ["The bands, and so the gap, were made self-consistent with spin–orbit coupling, with no atom moved.", "The crystal has an inversion, which with time reversal keeps every level twofold, so no band's spins are split.", "Coordinates of k are in the reciprocal axes of the conventional cell."], "caution": "The crystal's structure or ground state is in some doubt; see the notes after the results.", "values": {"r²SCAN_gap_without_the_coupling_eV": 0.32, "r²SCAN_gap_with_the_coupling_eV": 0.32, "valence_top_at": "near k = (0, 0.39, 0)", "conduction_bottom_at": "zone-boundary point k = (0, 0, 0.5)", "valence_spin_splitting_meV": 0, "valence_spin_splitting_coefficient_α_eV_Å": 0, "conduction_spin_splitting_meV": 0, "conduction_spin_splitting_coefficient_α_eV_Å": 0}, "structure": {"cell": {"a": 10.017, "b": 13.882, "c": 3.246}, "sites": [["Ni", "2a", 0, 0, 0], ["Ni", "4g", 0.1407, 0.269, 0], ["V", "4h", 0.1927, 0.8737, 0.5], ["S", "4g", 0.0242, 0.8441, 0], ["S", "4g", 0.2169, 0.9958, 0], ["S", "4h", 0.0769, 0.3664, 0.5], ["S", "4h", 0.2334, 0.711, 0.5]], "relaxed_in": "r²SCAN", "starting_structure": "a guess, made by putting other elements into another crystal's structure, and relaxing or resizing it with learned potentials"}, "ground_state": {"method": "r²SCAN", "program": "dft", "energy_above_hull_meV_per_atom": 0, "magnetic_order": "none"}, "notes_on_the_results": {"notes": ["Without the coupling, neither edge is a threefold level that lies clear of the other bands, so no split-off energy is given.", "The remaining notes are on the crystal's structure and ground state.", "In r²SCAN, a gap as narrow as this crystal's is often half the real one, or less."]}, "run_times": {"this_property": ["r²SCAN+SOC single point with band energies (26 atoms, 42 k-points, with a search for the band edges over many further k-points): 49 s on 16 vCPUs (AMD EPYC)."]}}